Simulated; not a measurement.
{"formula": "BaIr2In5", "space_group": "Immm", "property": "relaxed structure and formation energy", "method": {"name": "r²SCAN", "program": "dft", "known_error": "On alloys and other crystals with few anions or none in our tests, it missed measured formation enthalpies by 0.05 eV per atom and volumes by 1.5% on average. Its competing phases and elements may have used any of our builds. Put on one zero, their energies agreed within 0.13 meV per atom in nine of ten, but about one magnetic run in fifty ended in another state."}, "notes": ["A learned potential took the relaxation's first steps, and DFT finished it. No distortion of lower symmetry was looked for, except any that an order of spins or orbitals brings, so the crystal may be unstable against one.", "The values with spin–orbit coupling rest on a further run, with no atom moved. All the others leave it out.", "The hull is built from a list of measured and predicted phases of these elements, in the same method. Most of those were relaxed by a learned potential and then loosely by DFT, which in a few left the potential's cell as it was.", "In our tests the cohesive energies of 22 transition metals missed by 0.4 eV per atom on average, and a compound carries its elements' errors in proportion.", "The states at the Fermi level are averaged over about 0.1 eV.", "A label such as In1 counts that element's sites, in the structure's order.", "The formation energy is relative to bcc Ba, fcc Ir and tetragonal In.", "Our list of phases has no other structure of this formula, so none was compared."], "structure": {"cell": {"a": 4.419, "b": 7.832, "c": 11.274}, "sites": [["Ba", "2a", 0, 0, 0], ["Ir", "4j", 0.5, 0, 0.2714], ["In", "2d", 0.5, 0, 0.5], ["In", "8l", 0, 0.1982, 0.3413]], "relaxed_in": "r²SCAN", "before_relaxation": {"source": "a calculated one from the Alexandria database", "space_group": "Immm", "cell": {"a": 4.424, "b": 7.959, "c": 11.299}, "sites": [["Ba", "2a", 0, 0, 0], ["Ir", "4j", 0.5, 0, 0.2693], ["In", "2d", 0.5, 0, 0.5], ["In", "8l", 0, 0.1984, 0.3426]]}}, "values": {"formation_energy_eV_per_atom": -0.429, "energy_above_hull_meV_per_atom": 0, "cohesive_energy_eV_per_atom": 3.96, "band_gap_eV": 0.0, "states_at_fermi_level_per_eV_per_atom": 0.48, "unenhanced_sommerfeld_coefficient_mJ_per_K2_per_mol_of_atoms": 1.13, "density_g_per_cm3": 9.33, "volume_Å3_per_atom": 24.39, "magnetic_order": "none", "formation_energy_with_spin_orbit_eV_per_atom": -0.422, "band_gap_with_spin_orbit_eV": 0.0, "states_at_fermi_level_with_spin_orbit_per_eV_per_atom": 0.48, "dimensions_of_bonding": 3, "is_polar": false, "nearest_neighbours_Å": {"Ir–In": 2.58, "Ba–In": 3.7}, "neighbours": {"Ba": "14 In (8 at 3.70, 2 at 3.92 and 4 at 4.15 Å), 4 Ir at 3.77 Å and 2 Ba at 4.42 Å", "Ir": "7 In (1 at 2.58, 2 at 2.68 and 4 at 2.81 Å) and 2 Ba at 3.77 Å", "In1": "2 Ir at 2.58 Å (180° apart), 8 In at 3.24 Å and 2 Ba at 3.92 Å", "In2": "3 Ir (1 at 2.68 and 2 at 2.81 Å), 6 In at 3.10 to 3.58 Å and 3 Ba (2 at 3.70 and 1 at 4.15 Å)"}, "lowest_mixture_of_other_formulas": [{"formula": "Ba2Ir4In13", "space_group": "Cmc2_1", "share_of_atoms": 0.792, "formation_energy_eV_per_atom": -0.427, "structure_is_from": "the Materials Project"}, {"formula": "BaIrIn2", "space_group": "Cmcm", "share_of_atoms": 0.167, "formation_energy_eV_per_atom": -0.503, "structure_is_from": "the Materials Project"}, {"formula": "Ir", "share_of_atoms": 0.042}], "energy_above_that_mixture_meV_per_atom": -7}, "notes_on_the_results": {"notes": ["The relaxed crystal is itself among the listed phases, one from Alexandria.", "No lower state came from starting with parallel or opposed spins."]}, "run_times": {"relaxation_and_ground_state": ["The learned potential PET-MAD, first guess at the structure, which DFT may not use (8 atoms): 12 s on 4 vCPUs (AMD EPYC).", "r²SCAN single point, 7 runs (8 atoms): from 11 s (192 k-points, light settings) to 30 s (192 k-points, spin-polarised, light settings) on 4 vCPUs (Intel Xeon), summing to 2.2 min.", "r²SCAN single point, 4 runs (16 atoms, 96 k-points, spin-polarised, light settings): 7 to 12 s each on 16 vCPUs, summing to 40 s.", "r²SCAN relaxation (8 atoms, 288 k-points, 5 steps): 9 s on 16 vCPUs (Intel Xeon).", "r²SCAN single point with band energies (8 atoms, 288 k-points, bands at 193 k-points): 22 s on 16 vCPUs (Intel Xeon).", "r²SCAN single point with density of states (8 atoms, 128 k-points, 1,024-point k-mesh for the density of states): 10 s on 16 vCPUs (Intel Xeon).", "r²SCAN+SOC single point with density of states (8 atoms, 128 k-points, 1,024-point k-mesh for the density of states): 27 s on 16 vCPUs (Intel Xeon).", "Together these used 38 vCPU-minutes."]}}